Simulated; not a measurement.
{"formula": "C11H14AuCl4NOS", "space_group": "P-1", "property": "Mössbauer parameters", "of": {"nucleus": "197Au"}, "method": {"name": "r²SCAN+rVV10", "program": "dft", "known_error": "Those of linear gold(I) were 11 to 38% too small, and those of square-planar gold(III) up to 1.9 mm/s off, most of all where the measured one is near zero."}, "notes": ["Spin–orbit coupling is left out, which can move the gradients at and beside Au. In our tests it moved some heavy elements' by next to nothing, and Bi's in Bi₂Se₃ by over half.", "Where the asymmetry is near 1, the signs and Vzz's axis say little."], "caution": "The crystal's structure or ground state is in some doubt; see the notes after the results.", "values": {"sites": {"Au": {"isomer_shift_mm_per_s": null, "quadrupole_splitting_mm_per_s": 0.24, "Vzz_1e21_V_per_m2": 1.98, "asymmetry": 0.94, "Vzz_axis": "at 83° to its shortest bond (to Cl)"}}}, "structure": {"cell": {"a": 7.183, "b": 10.227, "c": 11.746, "alpha": 98.48, "beta": 106.91, "gamma": 105.69}, "sites": [["N", "2i", 0.0422, 0.1867, 0.3359], ["H", "2i", 0.0412, 0.4511, 0.1534], ["H", "2i", 0.0485, 0.7779, 0.7325], ["H", "2i", 0.0847, 0.6858, 0.3276], ["H", "2i", 0.1325, 0.5199, 0.7709], ["H", "2i", 0.1706, 0.2823, 0.8511], ["H", "2i", 0.2031, 0.0482, 0.8568], ["H", "2i", 0.1581, 0.7042, 0.0865], ["H", "2i", 0.2049, 0.3818, 0.4659], ["H", "2i", 0.2043, 0.4851, 1.0052], ["H", "2i", 0.2171, 0.8896, 0.9876], ["H", "2i", 0.3035, 0.8838, 0.5057], ["H", "2i", 0.4124, 0.5765, 0.9639], ["H", "2i", 0.4297, 0.7511, 0.1371], ["H", "2i", 0.4509, 0.8697, 0.9767], ["Au", "2i", 0.4879, 0.2848, 0.2618], ["C", "2i", 0.0331, 0.0484, 0.3214], ["C", "2i", 0.0733, 0.1934, 0.7745], ["C", "2i", 0.0704, 0.7883, 0.3266], ["C", "2i", 0.0939, 0.0634, 0.7787], ["C", "2i", 0.1198, 0.5806, 0.8513], ["C", "2i", 0.1751, 0.0296, 0.4231], ["C", "2i", 0.1791, 0.2705, 0.44], ["C", "2i", 0.1956, 0.8988, 0.4268], ["C", "2i", 0.2648, 0.5764, 0.9726], ["C", "2i", 0.2943, 0.8141, 0.9713], ["C", "2i", 0.2902, 0.7147, 0.0559], ["O", "2i", 0.1857, 0.7259, 0.8471], ["S", "2i", 0.311, 0.188, 0.5312], ["Cl", "2i", 0.2096, 0.1989, 0.0828], ["Cl", "2i", 0.2308, 0.6249, 0.5595], ["Cl", "2i", 0.4708, 0.5073, 0.269], ["Cl", "2i", 0.4989, 0.9388, 0.7441]], "relaxed_in": "r²SCAN+rVV10", "starting_structure": "a measured one from the Crystallography Open Database"}, "ground_state": {"method": "r²SCAN+rVV10", "program": "dft", "energy_above_hull_meV_per_atom": 180, "magnetic_order": "none"}, "notes_on_the_results": {"notes": ["The parameters are for atoms at rest. Velocities are for the γ ray of 77.3 keV. The splitting has the sign of eQVzz, for the ground level's tabulated quadrupole moment Q of +547 mb (Stone, IAEA, INDC(NDS)-0833, 2021).", "At Au the isomer shift comes out as +0.67 mm/s.", "By Löwdin's projections in the DFT code, Au's d orbitals hold 9.23 electrons, and dxy + dx²−y² − (dxz + dyz)/2 − dz² is −0.53, with z along the axis of Vzz. These counts move charge from anions to cations, so they compare only between sites with like neighbours, and to about 0.03 electron. A positive imbalance makes Vzz more positive, but uneven p orbitals, which aren't counted, often outweigh it.", "The isomer shift is against a source in Pt, from the density at the nucleus by a straight line that is fitted to the measured shifts of 12 sites. It misses those by nearly a fifth of their range, so the shift isn't given as a value.", "The remaining notes are on the crystal's structure and ground state.", "In our tests on crystals of molecules, so narrow a gap in r²SCAN+rVV10 was typically 25 to 40% narrower than HSE06's."]}, "run_times": {"this_property": ["r²SCAN+rVV10 single point with electric field gradients (66 atoms, 60 k-points): 3.1 min on 4 vCPUs (Intel Xeon).", "r²SCAN+rVV10 single point (66 atoms, 60 k-points): 53 s on 16 vCPUs (AMD EPYC).", "Together these used 26 vCPU-minutes."]}}